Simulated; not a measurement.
{"formula": "NiFe2O4", "space_group": "Imma", "property": "the elastic constants, and the bulk, shear and Young's moduli", "method": {"name": "small strains, starting from the crystal as relaxed in RPBE", "program": "our DFT code", "run_in": "RPBE", "as_run": ["Our DFT code strained the relaxed crystal, in RPBE."], "by_quantity": ["elastic constant C₁₁, elastic constant C₁₂, elastic constant C₁₃, elastic constant C₃₃, elastic constant C₄₄, elastic constant C₆₆: RPBE; in the model cell's axes, which needn't be the real crystal's"], "in_general": "The cell is strained slightly along each independent direction, its atoms are relaxed, and the elastic constants are read from the stresses, in the ground state's own method and magnetic order. The moduli are Hill's means for a dense polycrystal at 0 K. They say how a perfect crystal gives at first, and nothing of when it yields or breaks. Our DFT code, VASP or ABINIT gives the forces and stresses, and our own scripts fit the constants to them. Outside our DFT code they also relax the atoms, and they correct VASP's stress for its cutoff.", "caveats": ["The ground state's runs didn't search the filling of the open d or f shell, so a state of lower energy, perhaps with a gap, may have been missed.", "The real crystal is a cubic inverse spinel, with Ni and Fe mixed on the octahedral sites. This is an ordered model of it, in Imma, whose a and b axes lie at 45° to the cube's."]}, "notes": ["Our DFT code strained the relaxed crystal, in RPBE."], "structure": {"cell": {"a": 5.969, "b": 5.99, "c": 8.383}, "sites": [["Ni", "4a", 0, 0, 0], ["Fe", "4c", 0.25, 0.25, 0.25], ["Fe", "4e", 0, 0.25, 0.6231], ["O", "8h", 0, 0.0117, 0.2484], ["O", "8i", 0.2409, 0.25, 0.0076]], "relaxed_in": "RPBE", "starting_structure": "a calculated one from the Materials Project"}, "values": {"bulk_modulus_in_GPa": 159, "shear_modulus_in_GPa": 60, "Young's_modulus_in_GPa": 160}, "notes_on_the_results": {"notes": ["Elastic constants in GPa (atoms relaxed under strains of about 2%, x along a and y in the plane of a and b): C₁₁ = 249, C₁₂ = 102, C₁₃ = 120, C₂₂ = 252, C₂₃ = 133, C₃₃ = 223, C₄₄ = 65.7, C₅₅ = 66.2, C₆₆ = 49.1.", "A polycrystal, by Hill's mean: bulk modulus 159 GPa, shear modulus 59.9 GPa, Young's modulus 160 GPa, Poisson's ratio 0.33."]}, "run_times": {"this_calculation": ["Our DFT code, RPBE relaxation in a fixed cell for the elastic constants, 7 runs (14 atoms, 12×12×12 k-mesh, spin-polarised): from 2.2 min (2 steps) to 8.2 min (6 steps) on 16 vCPUs, summing to 29 min."]}}